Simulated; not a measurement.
{"formula": "C20H10F2N2O2", "space_group": "P-1", "property": "point defect", "of": {"defect": "H vacancy", "site": ["H", "2i", 0.106, 0.2756, 0.3756]}, "method": {"name": "r²SCAN+rVV10 supercell at one k-point, searched from several starting structures in PBEsol, corrected for its size, and set against HSE06's band edges", "program": "VASP 6.6.1, with our DFT code for the band edges and the permittivity, and pydefect 0.10.1 for the correction"}, "notes": ["The remaining notes are on the crystal's structure and ground state.", "In a crystal of molecules, the gap in r²SCAN+rVV10 was typically 35 to 45% narrower than by G₀W₀ in our tests."], "caution": "Some of these results are doubtful; see the notes after them.", "values": {"host_band_gap_eV": 3.75, "stable_charges": [0, -1], "further_charges_may_be_stable": true, "transition_levels": [{"charges": "0/-1", "above_valence_band_eV": 2.89, "below_conduction_band_eV": 0.86}], "formation_energy_with_fermi_level_at_valence_band_top_eV": {"0": 2.19, "-1": 5.09}, "formation_energy_with_fermi_level_in_mid_gap_eV": 2.19, "growth_for_these_energies": {"chemical_potentials_from_elements_at_0_K_eV": {"H": -0.51}, "in_equilibrium_with": ["the phases into which the crystal would decompose, in its place", "elemental C", "solid H₂O from the Materials Project", "solid NH₄HF₂ from the Materials Project", "solid NH₄HCO₃ from the Materials Project", "solid NH₄F from our own calculations"]}, "unpaired_electrons": {"0": 1, "-1": 0}, "capture_of_a_carrier": {"charge_before": -1, "captures": "hole", "zero_phonon_line_eV": 2.89, "relaxation_energy_eV": 0.56, "mean_phonon_energy_meV": 108, "huang_rhys_factor": null, "classical_barrier_to_nonradiative_capture_eV": 2.44, "emission_peak_if_radiative_eV": 2.33, "emission_width_at_300_K_eV": 0.59}}, "structure": {"cell": {"a": 6.849, "b": 7.443, "c": 8.296, "alpha": 108.5, "beta": 93.32, "gamma": 111.17}, "sites": [["C", "2i", 0.0596, 0.1546, 0.4293], ["C", "2i", 0.1539, 0.9564, 0.5742], ["C", "2i", 0.2147, 0.1098, 0.5039], ["C", "2i", 0.2203, 0.8485, 0.0526], ["C", "2i", 0.2322, 0.9234, 0.9203], ["C", "2i", 0.2595, 0.5975, 0.1671], ["C", "2i", 0.262, 0.6718, 0.029], ["C", "2i", 0.2844, 0.8288, 0.7645], ["C", "2i", 0.3116, 0.5728, 0.873], ["C", "2i", 0.3233, 0.6523, 0.7423], ["H", "2i", 0.106, 0.2756, 0.3756], ["H", "2i", 0.1834, 0.9278, 0.1728], ["H", "2i", 0.3405, 0.4346, 0.8548], ["H", "2i", 0.3829, 0.1936, 0.5095], ["H", "2i", 0.3623, 0.5795, 0.6207], ["O", "2i", 0.316, 0.9148, 0.6409], ["N", "2i", 0.263, 0.5391, 0.2805], ["F", "2i", 0.2003, 0.0967, 0.9431]], "relaxed_in": "r²SCAN+rVV10", "starting_structure": "a measured one from the Crystallography Open Database"}, "ground_state": {"method": "r²SCAN+rVV10", "program": "our DFT code", "energy_above_hull_meV_per_atom": 369, "magnetic_order": "none"}, "notes_on_the_results": {"notes": ["Charges from +3 to −1 were calculated, in a supercell of 108 atoms whose images lie 9.4 Å apart. There, at one mean-value k-point, away from Γ, VASP relaxed eleven defect structures with PBEsol, and then, with r²SCAN+rVV10, the best at each charge that the defect held. A relaxation stops, often at its first step in the second functional, once it is predicted to gain under 4 meV more in the first or 8 meV in the second, and that gain is counted. One that runs out of steps may have up to 50 meV left. The size correction (after Kumagai and Oba) uses a static permittivity of 2.7 to 4.6 by axis. Of two sites it is on the one that is lowest at a charge of +1, by 0.02 eV in PBEsol. Its other charges were started only there, and on another site its levels may differ. Of the five sites that H has, only three were calculated.", "Aligned by the mean electrostatic potential, HSE06's valence-band top lies 0.42 eV below r²SCAN+rVV10's, and its conduction-band bottom 0.39 eV above r²SCAN+rVV10's, whose gap is 2.95 eV with the supercell's settings. Unless it is said below, a deep level stays put while those edges move, so its depth changes by that edge's shift.", "At a charge of 0, with one unpaired electron and 73% of the atoms' spin on one C, its nearest C (at first 1.08 Å away) moves about 0.05 Å outwards. At a charge of −1, its nearest C (at first 1.08 Å away) moves by under 0.05 Å on average.", "By these energies the crystal can't form from F₂, H₂, N₂ and O₂ at 1000 K and 1 bar (−1.09 eV for F, −0.71 eV for H, −1.03 eV for N and −1.10 eV for O), so, of the growths that its competing phases allow, the one that needs the least of those gases is taken, whether or not it is the best. These energies put the crystal 369 meV per atom above its competing phases of other formulas, so it is taken as level with them, which narrows the chemical potentials' range or fixes them.", "At a charge of −1 the defect can capture a hole from the valence-band top, which frees 2.89 eV. The atoms then move, by 2.8 amu^½ Å in mass-weighted distance, and give 0.56 eV to phonons, so the emission peaks at 2.33 eV. Of that relaxation, 0.08 eV is the correction for the cell's size, mostly for the ions' polarisation beyond it. The motion and its forces are only those within the cell. By the forces that set off that motion, the phonons' mean energy is 108 meV, and so the Huang–Rhys factor is 5.2. That makes the band 0.58 eV wide at half its height in the cold, and 0.59 eV at 300 K. The two states' parabolas cross 2.4 eV up, which is the classical barrier to capture without light. Any error in HSE06's gap passes into these energies. Stiff modes rule the phonons' mean energy, and far softer ones the atoms' motion, so that Huang–Rhys factor can't be trusted. The hole is taken from its band's edge, though by this method it first traps itself in this crystal, by perhaps 0.28 eV, which would lower the zero-phonon line by as much. In our tests in GaN, this method's emission peaks were 0.15 to 0.9 eV too low.", "It didn't settle on every site, so a lower one may have been missed.", "A separate search, for the crystal's doping limits, found this defect lower, with a formation energy at the valence-band top of 4.84 eV at a charge of −1, though perhaps on another site. So a stable charge or a level may be missing or wrong here.", "These numbers aren't settled, and are only for information. With the Fermi level at the valence-band top, the formation energy came out at 2.87 eV at a charge of +1.", "No growth is in equilibrium with so unstable a crystal. Its own atoms' chemical potentials are on average 0.37 eV higher than those that are used, and one element's may be many times that, which would shift the formation energies, but not the levels.", "HSE06 often makes so wide a gap too narrow, by a few tenths of an eV or, in the widest, by over 2 eV, so levels may lie further from one edge or both than is given, and one just inside the true gap may be missed. The edges' error also passes into the formation energies of charged states, and of those with a shallow or localised carrier.", "The remaining notes are on the crystal's structure and ground state.", "Its volume ends 7% smaller than in the measured structure from which it began. The calculation leaves out thermal and zero-point expansion."], "on_the_method": {"known_error": "This sort of defect wasn't checked systematically, but donors' levels deeper than 0.1 eV were 0.4 eV from measured ones on average, and anion vacancies' 0.6 eV; formation energies were 0.5 eV off for Schottky and Frenkel pairs, nearly all in halides, and a like calculation of neutral oxygen vacancies was 0.8 eV off."}}, "run_times": {"this_property": ["Our DFT code, r²SCAN single point, 2 runs (36 atoms): 6 s (36 k-points) and 13 s (120 k-points) on 16 vCPUs (AMD EPYC).", "Our DFT code, r²SCAN single point with band energies, 4 runs (36 atoms): from 9 s (60 k-points, bands at 4 k-points) to 16 s (36 k-points, bands at 106 k-points) on 16 vCPUs, summing to 53 s.", "Our DFT code, HSE06 single point with band energies (36 atoms, 36 k-points, bands at 7 k-points): 2.0 min on 32 vCPUs (Intel Xeon).", "Our DFT code, r²SCAN DFPT Γ-point phonons, permittivity and Born charges with their ground state (36 atoms, 36 k-points, further k-points of its own for the field's response): 62 s on 16 vCPUs (Intel Xeon).", "pydefect, finite-size charge corrections, 11 runs: 2 to 3 s each on 4 vCPUs (AMD EPYC), summing to 27 s.", "Its runs, timed or not, include those on the perfect crystal, and any on an element, but not those behind its hull of competing phases."]}}